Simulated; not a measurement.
{"formula": "Y6SeO12", "space_group": "R-3", "property": "point defect", "of": {"defect": "C on O's site", "site": ["O", "18f", 0.0337, 0.2266, 0.4033]}, "method": {"name": "HSE06 supercell at one k-point, with the atoms held where r²SCAN left them after a search in PBEsol, and corrected for its size", "program": "VASP 6.6.1, with our DFT code for the band gap and the permittivities, and pydefect 0.10.1 for the correction"}, "notes": ["VASP then ran HSE06 on six of the defect's structures and on the perfect cell, with the atoms held. Those are the states that were stable in r²SCAN or might become so, and the hybrid hasn't tested any other charge. The valence-band top is the perfect cell's highest level, moved by r²SCAN's step from its k-point to the true top, and the gap of 3.9 eV is HSE06's by our DFT code.", "The remaining notes are on the crystal's structure and ground state.", "The gap in r²SCAN is typically 20 to 30% too narrow, by our tests."], "caution": "Some of these results are doubtful; see the notes after them.", "values": {"host_band_gap_eV": 3.92, "stable_charges": null, "transition_levels": [{"charges": "+4/+2", "above_valence_band_eV": 1.79, "below_conduction_band_eV": 2.13}, {"charges": "+2/0", "above_valence_band_eV": 2.15, "below_conduction_band_eV": 1.77}, {"charges": "0/-1", "above_valence_band_eV": null, "below_conduction_band_eV": null}]}, "structure": {"cell": {"a": 9.664, "c": 9.29}, "sites": [["Y", "18f", 0.045, 0.2554, 0.6456], ["Se", "3a", 0, 0, 0], ["O", "18f", 0.0337, 0.2266, 0.4033], ["O", "18f", 0.0436, 0.1772, 0.8925]], "relaxed_in": "r²SCAN", "starting_structure": "a guess, made by putting other elements into another crystal's structure, and relaxing or resizing it with learned potentials"}, "ground_state": {"method": "r²SCAN", "program": "our DFT code", "energy_above_hull_meV_per_atom": 8, "magnetic_order": "none"}, "notes_on_the_results": {"notes": ["Charges from +4 to −2 were calculated, in a supercell of 76 atoms whose images lie 9.7 Å apart. There, at one mean-value k-point, away from Γ, VASP relaxed 26 defect structures with PBEsol, and then, with r²SCAN, the best at each charge that the defect held. A relaxation stops, often at its first step in the second functional, once it is predicted to gain under 4 meV more in the first or 8 meV in the second, and that gain is counted. One that runs out of steps may have up to 50 meV left. The size correction (after Kumagai and Oba) uses a static permittivity of 14.3 to 15.6 by axis. Of two sites it is on the one that is lowest at a charge of −2, by 0.84 eV in PBEsol. Its other charges were started only there, and on another site its levels may differ.", "The study in r²SCAN has these doubts. At a charge of −1, but for the move of the conduction-band bottom to HSE06's, electrons are bound hardly more deeply than in the perfect crystal, if at all, and may lie on the host. So that charge isn't counted. Whether a charge more negative than 0 is stable isn't known, since that turns on an energy that this method can't give. The hybrid ran only on its structures, so a level beside a charge of −1 isn't settled here either.", "As the Fermi level rises through the gap, the defect's charge seems to go from +4 to +2, then 0, then −1. (+4/+2) lies 1.79 eV above the valence-band top and 2.13 eV below the conduction-band bottom. It takes more than one electron at once (negative U), and there the charge +3 lies 0.34 eV higher. (+2/0) lies 2.15 eV above the valence-band top and 1.77 eV below the conduction-band bottom. It takes more than one electron at once (negative U), and there the charge +1 lies 0.50 eV higher. (0/−1) isn't settled, and came out 2.95 eV above the valence-band top and 0.96 eV below the conduction-band bottom.", "Counting from the valence-band top, the study from r²SCAN's energies, in the same gap, has (+4/+2) at 1.78 eV; (+2/0) at 2.13 eV; (0/−1) at 2.85 eV. Not all of that study's levels are settled.", "At a charge of −1, with one unpaired electron and 81% of the atoms' spin on four O and one Se, it has 2 O at 1.28 to 1.36 Å, where O had 4 Y at 2.17 to 2.27 Å (of which 4 Y are now 2.43 to 3.91 Å away), and lies 1.5 Å off the site, and one O atom has moved 0.9 Å towards the defect's site. At a charge of 0, it has 2 O at 1.28 to 1.37 Å, where O had 4 Y at 2.17 to 2.27 Å (of which 4 Y are now 2.43 to 3.87 Å away), and lies 1.5 Å off the site, and one O atom has moved 0.9 Å towards the defect's site. At a charge of +2, it has 2 O at 1.29 to 1.37 Å, where O had 4 Y at 2.17 to 2.27 Å (of which 4 Y are now 2.42 to 3.96 Å away), and lies 1.6 Å off the site, and one O atom has moved 0.8 Å towards the defect's site. At a charge of +4, it has 2 O at 1.30 to 1.37 Å, where O had 4 Y at 2.17 to 2.27 Å (of which 4 Y are now 2.49 to 4.05 Å away), and lies 1.7 Å off the site, and one O atom has moved 0.7 Å towards the defect's site.", "At a charge of +3, HSE06 leaves a force of 1.3 eV/Å, net of any in the perfect cell, on an atom of a localised state that misses being stable by 0.34 eV, so that state might gain up to some tenths of an eV by relaxing.", "No charge more positive than +4 was calculated, though it may reach one, so a level may be missing. Only the nearest neighbours are listed, so longer bonds may be left out.", "HSE06 often makes so wide a gap too narrow, by a few tenths of an eV or, in the widest, by over 2 eV, so levels may lie further from one edge or both than is given, and one just inside the true gap may be missed."], "on_the_method": {"known_error": "Only two deep acceptors' levels were checked, which were 0.06 and 0.13 eV deeper than measured."}}, "run_times": {"this_property": ["Our DFT code, r²SCAN single point (19 atoms, 54 k-points): 7 s on 4 vCPUs (Intel Xeon).", "Our DFT code, HSE06 single point with band energies (19 atoms, 54 k-points, bands at 1 k-point): 68 s on 16 vCPUs (Intel Xeon).", "Our DFT code, r²SCAN single point with band energies (19 atoms, 100 k-points, bands at 4 k-points): 12 s on 4 vCPUs (Intel Xeon).", "Our DFT code, r²SCAN DFPT Γ-point phonons, permittivity and Born charges with their ground state (19 atoms, 81 k-points, further k-points of its own for the field's response): 54 s on 16 vCPUs (AMD EPYC).", "pydefect, finite-size charge corrections, 34 runs: 2 to 5 s each on 4 vCPUs, summing to 2.1 min.", "Its runs, timed or not, include those on the perfect crystal, and the semilocal search for the defect's structures."]}}